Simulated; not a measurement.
{"formula": "Y2VPt9", "space_group": "P4/mmm", "property": "orbital make-up of the electronic states", "method": {"name": "r²SCAN, with Löwdin's projections of the states", "program": "our DFT code", "known_error": "In our tests on 61 crystals, our DFT code and VASP agreed within 0.05 eV on a centre and 1 point on a share nine times in ten, but another choice of orbitals often changes a share by 10 to 60% of itself, and typically moves a centre by 0.1 eV, or by 0.3 for an early metal's d and 0.7 for a metal's p."}, "notes": ["Our DFT code projects the states on free atoms' orbitals, made orthogonal by Löwdin's method, and our own script averages over energy, so counts and shares are approximate.", "A shell's centre is the mean energy of the middle 80% of its filled states, over all its element's atoms, and its marks are the means around their 10% and 90% points. Its count includes its share of the bonds, so a formally empty shell has one too.", "Energies are from the Fermi level, and states are counted down to −12 eV, or −17 for Y 4d and V 3d. A shell may have gaps between its marks, so its centre is a mean and needn't be a level. Weight in a distant band can pull a mark far out, and the centre too.", "Densities of states are of both spins, and are converged to about 5%, except beside narrow peaks and in dips. Those at the Fermi level are averaged over about 0.1 eV, so beside a steep edge they take in its tail.", "The rest of the states lies in shells that aren't named, such as most elements' outer s, or in no orbital, as between the atoms. Most metals' empty p shells aren't projected on, so their neighbours' counts and shares take in part of that weight.", "The d shell of Y is wide enough to take in part of the neighbours' states, so its weight in the filled states and at the Fermi level can be too high.", "These states are calculated without spin–orbit coupling, which would split Pt 5d.", "The remaining notes are on the crystal's structure and ground state.", "r²SCAN can give a metal moments that are too large, or that the real one lacks, and can choose the wrong order."], "structure": {"cell": {"a": 4.026, "c": 12.123}, "sites": [["Y", "2g", 0, 0, 0.3295], ["V", "1a", 0, 0, 0], ["Pt", "1c", 0.5, 0.5, 0], ["Pt", "2e", 0, 0.5, 0.5], ["Pt", "2h", 0.5, 0.5, 0.3261], ["Pt", "4i", 0, 0.5, 0.1519]], "relaxed_in": "r²SCAN", "starting_structure": "a calculated one from the Alexandria database"}, "values": {"filled_shells": {"Y 4d": {"electrons_per_atom": 2.2, "centre_eV": -3.49, "lower_mark_eV": -5.8, "upper_mark_eV": -0.8}, "V 3d": {"electrons_per_atom": 3.7, "centre_eV": -2.29, "lower_mark_eV": -5.5, "upper_mark_eV": -0.2}, "Pt 5d": {"electrons_per_atom": 9.0, "centre_eV": -3.32, "lower_mark_eV": -5.5, "upper_mark_eV": -1.1}}, "states_at_the_fermi_level_per_eV_per_atom": 0.66, "mean_states_per_eV_per_atom_in_ranges_from_the_fermi_level": {"−1.5 to 0 eV": 0.83, "−0.3 to 0 eV": 0.84, "0 to 0.3 eV": 0.49, "0 to 1.5 eV": 0.45}, "shares_at_the_fermi_level_percent": {"Pt 5d": 71, "V 3d": 17, "Y 4d": 3, "the rest": 9}, "states_at_the_fermi_level_per_eV_per_atom_of_its_element": {"Y 4d": 0.13, "V 3d": 1.38, "Pt 5d": 0.63}}, "ground_state": {"method": "r²SCAN", "program": "our DFT code", "energy_above_hull_meV_per_atom": 12, "magnetic_order": "antiferromagnetic"}, "notes_on_the_results": {"notes": ["Within 1.5 eV of the Fermi level the density of states, per eV and atom and averaged over about 0.1 eV, is highest (0.94) at the lower end of that range. Within 1.5 eV of the Fermi level it is lowest (0.27) at +0.55 eV."]}, "run_times": {"this_property": ["Our DFT code, r²SCAN single point with density of states (24 atoms, 243 k-points, 768-point k-mesh for the density of states, spin-polarised): 63 s on 16 vCPUs (AMD EPYC)."]}}